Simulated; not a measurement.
{"formula": "YAg2F5", "space_group": "Pnma", "property": "lattice thermal conductivity", "of": {"temperature_K": 600}, "method": {"name": "the phonons' Boltzmann equation with three-phonon, four-phonon and isotope scattering, and wave-like tunnelling between branches, on forces from r²SCAN", "program": "The DFT code, phono3py 4.13 and FourPhonon 1.3, with our own scripts for the force constants", "known_error": "In our tests near 300 K, some in PBEsol, crystals that were too anharmonic for this method or had imaginary modes came out at 0.3 to 4 times the measured value."}, "notes": ["The crystal is taken as perfectly ordered, and any mixing of its elements on one kind of site, as in a solid solution, would usually lower the conductivity, and greatly if their masses differ widely.", "Wavevectors q are in the reciprocal axes of the conventional cell.", "The remaining notes are on the crystal's structure and ground state.", "r²SCAN puts Cu's and Ag's filled d levels too high, so such a compound's gap is typically 1 to 2 eV too narrow, and can close."], "caution": "Some of these results are doubtful; see the notes after them.", "values": {"conductivity_W_per_m_K": null}, "structure": {"cell": {"a": 10.025, "b": 7.125, "c": 6.195}, "sites": [["Ag", "8d", 0.1693, 0.0053, 0.0419], ["Y", "4c", 0.0064, 0.25, 0.5733], ["F", "4c", 0.0093, 0.25, 0.9289], ["F", "4c", 0.1779, 0.25, 0.3572], ["F", "4c", 0.2923, 0.25, 0.8221], ["F", "8d", 0.082, 0.5377, 0.6546]], "relaxed_in": "r²SCAN", "starting_structure": "a calculated one from the Alexandria database"}, "ground_state": {"method": "r²SCAN", "program": "dft", "energy_above_hull_meV_per_atom": 37, "magnetic_order": "none"}, "notes_on_the_results": {"notes": ["The conductivity isn't settled, since in displacements as large as thermal motion's at 600 K the cubic forces are 33.0% of the harmonic ones, and we trust force constants of the lattice at rest only up to 30%. The fitted force constants give no imaginary phonon.", "Its phonons' widths are on average 32.6% of their frequencies, counting none as over 100%, where we trust this perturbation theory only up to 8%. Without four-phonon scattering, whose calculated rates are unsure once they are so high, the mean width would be 18.6%. The solution itself came to 0.69 W/(m K), as a mean over directions. That and the figures below may be far off, and count as no values. In our tests, crystals that were too anharmonic mostly came out at 0.4 to 0.9 times their measured conductivities, but CuI at 4 times. The force constants were fitted to the forces in 46 randomly displaced supercells, with Born charges found by perturbation theory with r²SCAN.", "By direction, the solution came to 0.66 W/(m K) along a, 0.77 along b and 0.65 along c.", "The heat capacity is 2.92 MJ/(m³ K). In displacements as large as classical thermal motion's, the cubic forces are 33% of the harmonic ones. The strongest bonds set that figure, which says little of a loosely held atom. Over all the modes, most of which carry little heat, the phonons' widths are on average 32.6% of their frequencies, and would be 18.6% without four-phonon scattering. Four-phonon collisions make 35% of the scattering of those that carry the heat.", "Half of the heat is carried by phonons below 39 cm⁻¹, and nine tenths below 351, in a spectrum that reaches 459. Half is carried by free paths of over 0.93 nm, in modes that hold 1.5% of the heat capacity. Half is carried by phonons that are faster than 1.4 km/s, and half by those that live longer than 0.70 ps. These medians follow whichever modes still carry the heat, so more scattering can raise them.", "By frequency, in steps of 50 cm⁻¹ from zero, the shares of the heat are 58, 12, 4, 5, 4, 3, 4 and 5%, with 5% above 400. By branch, counted from the lowest at each wavevector, the first 6 carry 21, 19, 13, 2, 2 and 0%, and the other 90 together 43%.", "These are the 8 modes with the largest shares of the heat on this mesh of 175 wavevectors, each with its number of equivalent wavevectors, its frequency, speed and lifetime, and their joint share: branch 3 at q = (1/5, 0, 0), ×2, 22 cm⁻¹, 3.1 km/s, 3.3 ps, 3.5%; branch 1 at q = (1/5, 0, 1/7), ×4, 16 cm⁻¹, 1.6 km/s, 4.8 ps, 2.6%; branch 3 at q = (0, 0, 1/7), ×2, 27 cm⁻¹, 3.4 km/s, 1.6 ps, 2.6%; branch 3 at q = (0, 1/5, 0), ×2, 39 cm⁻¹, 3.4 km/s, 1.2 ps, 2.4%; branch 2 at q = (1/5, 1/5, 1/7), ×8, 23 cm⁻¹, 1.6 km/s, 1.9 ps, 2.2%; branch 2 at q = (0, 0, 1/7), ×2, 15 cm⁻¹, 1.9 km/s, 4.4 ps, 2.1%; branch 3 at q = (1/5, 0, 1/7), ×4, 33 cm⁻¹, 2.8 km/s, 1.2 ps, 2.0%; branch 1 at q = (1/5, 0, 0), ×2, 9 cm⁻¹, 1.4 km/s, 8.3 ps, 1.8%. The modes nearest Γ also stand for the longer waves that the mesh misses, so their shares, and those of the lowest frequencies, depend on the mesh. The four-phonon rates are sampled at random, so the lifetime and share of a mode that is scattered mostly that way can be far off.", "It would be 12% higher without four-phonon scattering, the same with one isotope of each element, and the same by relaxation times. Tunnelling between modes gives 79% of it, or 0.55 W/(m K), which is left out of the shares of the heat above. Our own correction for the longest sound waves, which phono3py's mesh samples poorly, gives 3% of the conductivity. In grains of 100 nm, whose walls scatter every phonon, it is 0.69 W/(m K), or 100% as much. That includes 0.55 W/(m K) of tunnelling, which was calculated again with the walls' scattering added to the modes' widths. Of the heat in those grains, tunnelling aside, half is carried below 39 cm⁻¹ and nine tenths below 354, and the lowest three branches carry 52%. With tunnelling, the conductivity within such a grain is 0.66 W/(m K) along a, 0.77 along b and 0.65 along c. Tunnelling isn't calculated again for the mean values without four-phonon scattering and with one isotope of each element, but is held at 0.55 W/(m K).", "By the fitted force constants, the lowest optical mode at Γ is 43 cm⁻¹, with 89% of its kinetic energy on Ag; and the lowest mode of the waves that double the cell, at q = (1/2, 0, 0), is 24 cm⁻¹, moving the atoms mostly along c, with 54% of its kinetic energy on Ag, 24% on Y and 22% on F. Under 40 cm⁻¹ the fit can be off by tens of cm⁻¹, and can hide a weak instability. A mode can be low because its atoms are heavy, so these shares needn't show which atom is held most loosely.", "At 600 K its phonons are strongly damped. Heat then also shifts their frequencies, which is left out, and can change the value by a third or more.", "A separate calculation of its harmonic spectrum, by frozen waves, found no imaginary mode at its own wavevectors."]}, "run_times": {"this_property": ["Drawing of randomly displaced supercells: 2 s on 4 vCPUs (AMD EPYC).", "r²SCAN single point, 50 runs: from 8 s (96 atoms, 2 k-points) to 59 s (160 atoms, 6 k-points) on 16 vCPUs, summing to 19 min.", "r²SCAN DFPT permittivity and Born charges with their ground state (32 atoms, 36 k-points, further k-points of its own for the field's response): 90 s on 16 vCPUs (AMD EPYC).", "phono3py and FourPhonon, phonon Boltzmann transport with three-phonon scattering and randomly sampled four-phonon processes, after a fit of force constants to given forces (32 atoms, 175 three-phonon q-points): 7.1 min on 16 vCPUs (Intel Xeon).", "Together these used 7.4 vCPU-hours."]}}